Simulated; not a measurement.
{"property": "local vibrational modes of a defect", "host": "bulk 2H-WS₂", "formula": "WS2", "defect": "Mo on a site of W paired with an interstitial H", "symbol": "Mo_W–H_i", "charge": "0", "space_group_of_the_host": "P6_3/mmc", "series": ["Local modes of an interstitial H paired with another defect, in bulk 2H-WS₂", "Local modes of Mo_W–H_i in bulk 2H-WS₂, by charge", "Local modes of Mo_W–H_i(0) across hosts"], "method": "Every value is calculated by DFT, and not measured, in the plane-wave PAW program VASP 6.6.1, and is in the meta-GGA r²SCAN unless it's under another method's name. The cell has 72 sites, on the measured lattice (Schutte et al., Journal of Solid State Chemistry, 1987, doi:10.1016/0022-4596(87)90057-0), with one mean-value k-point, a cutoff of 500 eV and the PAW files H_GW, Mo_sv_GW, S_GW and W_sv_GW. Each run began with a rough one in PBEsol. The form and spin that it starts from were the lowest at this charge in HSE06, in a search of many sites, shapes and spins in our DFT code, on an earlier build, in which this charge is stable for some Fermi levels. That leaves out states whose carrier spreads into the host's bands. Such a search misses a lower form in about 4% of cases. r²SCAN relaxed that start, and moved the light atom (H#1) by ±0.02 Å along three axes. The other force constants began as the perfect supercell's in r²SCAN, with guessed springs for new bonds. Those that a local mode needs were then calculated, by further moves along it, until at least 95% of it lay along calculated moves. That analysis is by our own code. To compare methods, the screened hybrid HSE06 and the GGAs PBEsol and RPBE were each set to relax the defect in that cell, and to move it there along the highest of those modes, up to three (only the highest of a degenerate set), allowing for a small change in their shape. All keep that one lattice. Each method's own would change its values. A stretch's anharmonic levels solve Schrödinger's equation on r²SCAN's curve along that mode alone. That leaves out its coupling to bends, rotation and the neighbours' own motion, which matters most for H between two atoms or in a strong hydrogen bond. There is no dispersion term, spin–orbit coupling, temperature or zero-point expansion of the lattice.", "lab_check": "For modes of H, r²SCAN passed a check against 43 measured lines, mostly stretches, in Si, Ge, III–V and II–VI compounds and oxides. Taking the anharmonic fundamental where one is given, it was 3.3% off on average and 12% at worst, and its changes between defects in one host were 15% off, with the right sign in all 61 that were over 3%. Ten of those stretches have only a harmonic value, which was 5% too high on average. With the same anharmonic shifts, HSE06 was about 4% off (mostly too high), PBEsol 6% (mostly too low) and RPBE 3%. Over both H and heavier atoms, 45 isotope shifts were 4.6% off. Most of the measured lines were read in abstracts, reviews and tables, and no mode in a gap of the host's bands was among them.", "known_error": "In 95 defects in oxides, nitrides and other crystals with wide gaps, a cell of about twice this size changed local modes by 0.5% on average and 2.6% at most, but for one that relaxed otherwise. A 2×2×2 k-mesh changed those of about 120 defects by 0.2% on average and 3% at most. Harder PAW files at 950 eV changed 115 defects' modes by 0.5% on average and 7% at most. Moving every atom changed three defects' by at most 0.2%. A mode near a band's edge can count as local in one cell and not in another, and one can be missed if it's weakly localised, above all in a gap, or if it lies mostly on a displaced neighbour. Under 1,000 cm⁻¹ HSE06's values, which come from its forces, are now and then rough. ", "definitions": "A local mode here lies outside the perfect crystal's phonon bands (over 1% above their top, or in a gap and 2.5% clear of them), and has at least 30% of its kinetic energy on the light atoms and their neighbours. The defect's other atoms may have modes of their own, which are given apart, and only where they were calculated and lie over 2% above the bands. The point group is that of the atoms within about 3 Å of the defect, to 0.05 Å. Modes that it makes degenerate are given as one, at their mean, since the cell's shape and its k-points can split them, and can lower the point group too. Wavenumbers are harmonic unless they're called anharmonic, and are for each element's commonest isotope. Whether a mode shows in infrared absorption or Raman scattering isn't calculated. A light atom's force constants and own wavenumbers are with every other atom held, along its three principal axes, and aren't lines of a spectrum. Its quartiles are those of the wavenumbers among which its kinetic energy along that axis is shared once all atoms move. Inside the host's bands these are rough, since they rest mostly on the perfect crystal's force constants, and are no sharp lines. A small v is a vacancy.", "structure_in_r²SCAN": {"shape": "One Mo lies on a 6-fold site of W, with 6 S at 2.38 to 2.61 Å. One H lies between the sites, with 1 S at 1.40 Å. Those two atoms are 4.02 Å apart.", "point_group": "Cs", "atoms_Å": {"H#1": "0.000 0.000 0.000", "S#2": "0.878 -0.506 -0.970", "Mo#3": "2.579 -1.489 -2.694"}, "largest_force_left_eV/Å": 0.007}, "electrons_in_r²SCAN": {"net_spin_μB": 1, "moments_in_the_atoms'_spheres_μB": {"H#1": 0.07, "S#2": 0.06, "Mo#3": 0.47}, "least_gap_within_one_spin_at_the_k_point_eV": 1.17, "energies_of_other_net_spins_above_it_unrelaxed_eV": {"3 μB": 1.57}}, "top_of_the_host's_phonon_bands_in_r²SCAN": "449 cm⁻¹, from the force constants of a perfect cell of 120 sites. Those lack the long-range field of the longest longitudinal optical waves, which may lie higher, or in a gap. Without that field a gap among the optical bands can also close, and a mode in it then isn't listed.", "local_modes": [{"r²SCAN_wavenumber_cm⁻¹": 2026, "degeneracy": 1, "lies": "351% above the host's phonon bands", "motion": "It mainly stretches S#2–H#1.", "shares_of_its_kinetic_energy": {"H#1": 0.98, "S#2": 0.02}, "moves_for_a_longest_of_1": {"H#1": "-0.62 0.36 0.70"}, "changes_of_bonds_with_those_moves": {"H#1–S#2": 1.03}, "direction_of_H#1's_move": "46° from the c axis", "isotopes_in_r²SCAN": [{"change": "D in place of H at H#1", "wavenumber_cm⁻¹": 1450, "shift_cm⁻¹": -575.8, "ratio_of_H's_to_D's": 1.397}, {"change": "³⁴S in place of ³²S at S#2", "wavenumber_cm⁻¹": 2025, "shift_cm⁻¹": -1.4}], "anharmonic_in_r²SCAN": {"fundamental_cm⁻¹": "not given, as the stretch pulls on the neighbours too hard for one coordinate to describe it, which makes its harmonic value rough too", "change_in_S#2–H#1_in_Å_and_energy_in_eV": ["-0.332 1.803", "-0.166 0.304", "0.000 0.000", "0.166 0.135", "0.332 0.354", "0.498 0.524", "0.664 0.626", "0.830 0.678"]}, "by_method_cm⁻¹": {"r²SCAN": 2026, "HSE06": 2176, "PBEsol": 1715, "RPBE": 1900}, "methods'_range_as_%_of_their_mean": 23.6}, {"r²SCAN_wavenumber_cm⁻¹": 680, "degeneracy": 1, "lies": "51% above the host's phonon bands", "motion": "H#1 moves across its bond to S#2: a bend, or wag.", "shares_of_its_kinetic_energy": {"H#1": 0.96, "S#2": 0.04}, "moves_for_a_longest_of_1": {"H#1": "-0.56 0.38 -0.74"}, "direction_of_H#1's_move": "43° from the c axis", "isotopes_in_r²SCAN": [{"change": "D in place of H at H#1", "wavenumber_cm⁻¹": 493, "shift_cm⁻¹": -186.9, "ratio_of_H's_to_D's": 1.379}, {"change": "³⁴S in place of ³²S at S#2", "wavenumber_cm⁻¹": 679, "shift_cm⁻¹": -0.7}], "by_method_cm⁻¹": {"r²SCAN": 680, "HSE06": 690, "PBEsol": 592, "RPBE": 629}, "methods'_range_as_%_of_their_mean": 15.2}, {"r²SCAN_wavenumber_cm⁻¹": 595, "degeneracy": 1, "lies": "32% above the host's phonon bands", "motion": "H#1 moves across its bond to S#2: a bend, or wag.", "shares_of_its_kinetic_energy": {"H#1": 0.97}, "moves_for_a_longest_of_1": {"H#1": "-0.53 -0.85 -0.04"}, "direction_of_H#1's_move": "88° from the c axis", "isotopes_in_r²SCAN": [{"change": "D in place of H at H#1", "no_value": "It then mixes with other modes, or no longer counts as local."}], "by_method_cm⁻¹": {"r²SCAN": 595, "HSE06": 617, "PBEsol": 513, "RPBE": 545}, "methods'_range_as_%_of_their_mean": 18.2}, {"r²SCAN_wavenumber_cm⁻¹": 239, "degeneracy": 1, "lies": "in the gap between the host's phonon bands, from 190 to 299 cm⁻¹", "motion": "It's mostly a motion of other atoms, with under a tenth of its kinetic energy on H#1.", "shares_of_its_kinetic_energy": {"S#2": 0.76, "H#1": 0.05}, "moves_for_a_longest_of_1": {"H#1": "0.86 -0.48 0.19", "S#2": "0.49 -0.28 -0.37", "Mo#3": "-0.05 0.03 0.01"}, "isotopes_in_r²SCAN": [{"change": "D in place of H at H#1", "wavenumber_cm⁻¹": 233, "shift_cm⁻¹": -6.6, "ratio_of_H's_to_D's": 1.028}, {"change": "³⁴S in place of ³²S at S#2", "wavenumber_cm⁻¹": 234, "shift_cm⁻¹": -5.5}]}], "light_atoms_in_r²SCAN": [{"atom": "H#1", "neighbours_Å": {"S#2": 1.403}, "principal_axes": [{"axis": "-0.62 0.36 0.70", "force_constant_eV/Å²": 14.9, "own_wavenumber_cm⁻¹": 2002, "quartiles_cm⁻¹": [2030, 2030, 2030]}, {"axis": "0.58 -0.40 0.71", "force_constant_eV/Å²": 1.65, "own_wavenumber_cm⁻¹": 667, "quartiles_cm⁻¹": [680, 680, 680]}, {"axis": "-0.54 -0.84 -0.04", "force_constant_eV/Å²": 1.29, "own_wavenumber_cm⁻¹": 589, "quartiles_cm⁻¹": [600, 600, 600]}], "harmonic_zero_point_energy_saved_by_D_meV": 58}], "bonds_by_method_Å": {"H#1–S#2": {"r²SCAN": 1.403, "HSE06": 1.389, "PBEsol": 1.452, "RPBE": 1.421}}, "host_crystal": {"primitive_cell_Å": ["3.1530 0.0000 0.0000", "-1.5765 2.7306 0.0000", "0.0000 0.0000 12.3230"], "supercell_matrices": {"72 sites": [[-2, 2, 0], [-4, -2, 0], [1, 0, 1]]}}, "run_times": ["r²SCAN relaxation, force constants and local modes, in VASP, in the small cell (73 atoms): 5,183 s on 16 vCPUs (AMD EPYC).", "HSE06 relaxation and displacements, in VASP, in the small cell (73 atoms): 17,684 s on 32 vCPUs (AMD EPYC).", "PBEsol relaxation and displacements, in VASP, in the small cell (73 atoms): 1,192 s on 16 vCPUs (Intel Xeon).", "RPBE relaxation and displacements, in VASP, in the small cell (73 atoms): 1,051 s on 16 vCPUs (AMD EPYC).", "r²SCAN single point at another spin, in VASP, in the small cell (73 atoms): 279 s on 16 vCPUs (AMD EPYC)."]}